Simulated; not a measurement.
{"formula": "Ba3Sr3Bi2N2", "space_group": "P6_3/mmc", "property": "band gap under pressure", "method": {"name": "r²SCAN+rVV10, from cells of slightly less and more volume with the shape and atoms relaxed, at 0 K", "program": "dft", "known_error": "In our tests of r²SCAN on nine mostly stiff crystals without moments, the gap's dE/d ln V was on average 1.0 eV from the measured one and its dE/dP 7 meV per GPa, though a soft crystal's error per GPa can be many times that."}, "notes": ["The remaining notes are on the crystal's structure and ground state.", "The ground state's two gaps alone don't show whether spin–orbit coupling has inverted the bands.", "Without spin–orbit coupling, the gap in r²SCAN+rVV10 of a compound of Pb, Bi or Po can be far wider than the real one, as it is in PbTe and Bi₂Te₃.", "With spin–orbit coupling a gap in r²SCAN+rVV10 is usually too narrow, unless the bands are inverted, so it needn't be nearer the real one than the gap without."], "caution": "Some of these results are doubtful; see the notes after them.", "values": {"gap_slope_with_pressure_meV_per_GPa": -43.5, "gap_slope_with_log_volume_eV": 1.7, "least_direct_gap_slope_with_log_volume_eV": 1.7, "hydrostatic_bulk_modulus_GPa": 39.2}, "structure": {"cell": {"a": 7.496, "c": 12.632}, "sites": [["Ba", "6h", 0.8261, 0.6522, 0.25], ["Sr", "6g", 0.5, 0, 0], ["Bi", "2a", 0, 0, 0], ["Bi", "2c", "1/3", "2/3", 0.25], ["N", "4f", "1/3", "2/3", 0.6143]], "relaxed_in": "r²SCAN+rVV10", "starting_structure": "a calculated one from the Materials Project"}, "ground_state": {"method": "r²SCAN+rVV10", "program": "dft", "energy_above_hull_meV_per_atom": 11, "band_gap_eV": 0.98, "band_gap_with_spin_orbit_eV": 0.72, "magnetic_order": "none"}, "notes_on_the_results": {"notes": ["With 2% less and more volume (steps of 0.02 in ln V), and the shape and atoms relaxed, the pressure changes by +0.82 and −0.75 GPa, which is a bulk modulus of 39.2 GPa. Each 1% of volume changes a by 0.35% and c by 0.30%.", "The r²SCAN+rVV10 gap changes by −36 meV when squeezed and by +32 meV when stretched, so dE/d ln V is 1.70 eV and dE/dP is −43.5 meV per GPa.", "The gap stays direct, so the least direct gap has nearly the same slope.", "Spin–orbit coupling may invert the bands, and these values, which leave it out, could then be far off."]}, "run_times": {"this_property": ["r²SCAN+rVV10 relaxation in a fixed cell, 5 runs (20 atoms, 75 k-points): from 10 s (1 step) to 19 s (4 steps) on 16 vCPUs (AMD EPYC), summing to 73 s.", "r²SCAN+rVV10 single point with band energies, 3 runs (20 atoms, bands at 24 k-points): from 13 s (75 k-points) to 17 s (18 k-points) on 16 vCPUs (AMD EPYC), summing to 43 s.", "Together these used 31 vCPU-minutes."]}}